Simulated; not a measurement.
{"what": "Modifying a surface, as before an etch: added HCl, on hydroxylated monoclinic ZrO₂(-111), with 4.5 bridging OH per nm²", "coverage": "8 HCl molecules in the cell, which is 6.0 per nm², or 8/3 for each (1×1) cell of the unreconstructed face", "series": "The coverage changes, through 1, 2, 4, 6 and 8 in the cell.", "method": "Plane-wave PAW DFT in our DFT code, with a smooth cutoff centred on 570 eV, a Γ-centred 2×2 mesh, a dipole correction, and Gaussian smearing of 0.02 eV, extrapolated to zero. Slabs and gases were relaxed in r²SCAN+rVV10. RPBE, rev-vdW-DF2 and HSE06 are single points on the r²SCAN+rVV10 structures and lattice, and of those only rev-vdW-DF2 has dispersion. The cell keeps the untreated lattice, so a modified layer can be strained. Energies have no zero-point, thermal or spin–orbit terms, and none is a barrier. Each slab's energy had a search for lower electronic states, spin-polarised ones included (a lighter one in HSE06). Each gas is the lowest of a few shapes, in each functional's own lowest spin, which needn't be the measured ground state.", "starting_surface": "Zr₃₆H₁₂O₇₈, over 133.1 Å². The slab was cut from the bulk crystal, with 3 trilayers, of which the lowest is held. Water was split on it, at places that were sought with the learned potential PET-MAD and ranked in r²SCAN+rVV10. Its back has the same ending, which is held too. Every OH bridges two Zr, whereas half of those on the like face of HfO₂ are terminal, so the two differ in their sites as well as their cation.", "search": "Basin hopping with short anneals, on the learned potentials PET-MAD-XS and PET-MAD-S (1.6), which have no spin, tried 12,043 structures, with the added atoms on the surface, in its bonds and beneath it. From the lowest, 200 more were tried on another learned potential. The lowest structures on like materials and with other added elements were also tried here, first on a learned potential. The surface's own atoms could move, but none was added or lost. A structure didn't count if a molecule had come off (but for a hydride that hydrogen bonds hold), if two like added atoms had bonded, if one lay among the held atoms, or if it stood over 6 Å above the starting top. DFT calculated 19 of them and relaxed 17, with PET-MAD-S choosing the optimiser's steps. The lowest in this cell needn't be the real surface's form, nor one that it can reach.", "known_errors": "This surface's values haven't been checked against measurements. On elemental metals, r²SCAN+rVV10 overbound 14 measured adatoms by a mean 12% of their bonds (0.41 eV), and RPBE erred by 5%. Against nine measured enthalpies of reactions among main-group gases, the bare electronic energies were off by a mean 2% (0.16 eV) in r²SCAN+rVV10, 8% in RPBE, 5% in rev-vdW-DF2 and 2% in HSE06. Against four of tungsten's fluorides, which also lack spin–orbit coupling, r²SCAN+rVV10 overbound by a mean 7% (0.9 eV). Removal energies haven't been checked against measurements, and aren't etch rates. They can jump by several eV between coverages, with how well the hole heals. Of about 1,600 whose remaining atoms another calculation also reached, a fifth were over 10% lower with the rest in its lowest known form. RPBE's removal energies can be far below the others'. In one test each on Si, TiN and HfO₂, relaxing the slabs in RPBE at its own volume raised them by 1, 5 and 19% (up to 0.65 eV), which closed under a fifth of that difference. A second search, twice as hard and from another seed, ended over 0.05 eV a cell above or below the first in 3 of 78 plain overlayers, and in 33 of 76 rebuilt layers. Those 33 differed by a median 3% of the mean reaction energy (0.04 eV), and four by over 10%. On the same structures and one k-point, VASP differed from our DFT code by a mean 0.7% in both 173 reaction energies (0.01 eV) and 100 removal energies (0.03 eV). Lower structures can still have been missed. A rebuilt layer's shift of levels depends on the structure that its search ended in, which all the methods share. In 76 such layers a second search moved it by a mean 22% (0.24 eV) in r²SCAN+rVV10, and by up to 2 eV, with a change of sign. It moved 78 plain overlayers' shifts by a mean 4%, and seven of those by 0.05 to 0.5 eV.", "lowest_structure_in_r²SCAN+rVV10": "Back bonds broken in the cell: 6 (6 of them to the starting surface's bridging OH, NHₓ or F). Added atoms that lie beneath a neighbour, other than H on N, O or a halogen: 0. Still whole: 2 of the 8 HCl. New bonds among the surface's own atoms: 3 Zr–O. Formed, and still on the surface: 3 H₂O (3 bonded to an atom of the surface).", "reaction_energies_eV (negative is downhill)": [{"reaction": "HCl(g) → HCl(surface, split or whole)", "mean_from_the_starting_surface": {"r²SCAN+rVV10": -1.34, "RPBE": -0.66, "rev-vdW-DF2": -1.17, "HSE06": -1.09}, "methods_on_its_sign": "they agree", "mean_from_6_to_8_in_the_cell": {"r²SCAN+rVV10": -0.49, "RPBE": -0.03, "rev-vdW-DF2": -0.44, "HSE06": -0.22}}], "taking_off_an_atom": {"about": "The energy to take one atom of the surface into the gas, alone or with ligands from within 5 Å. PET-MAD-S ranked up to 12 unlike atoms that have enough within that reach, mostly with only their own and the nearest others, and DFT relaxed what the easiest of those left behind. That had no further search, so each value is an upper bound on its reaction's energy in this cell. A lone atom was taken from a modified site. Bonds and moves are net changes, since a like atom can drop into the hole. Only these products were tried.", "from_this_surface": [{"leaves_as": "ZrCl₄(g)", "its_unpaired_electrons_in_r²SCAN+rVV10": 0, "energy_eV": {"r²SCAN+rVV10": 5.35, "RPBE": 2.1, "rev-vdW-DF2": 4.75, "HSE06": 4.01}, "methods_on_the_sign": "they agree", "bonds_cut": {"Zr–O": 6, "Zr–Cl": 1, "Cl–H": 2}, "net_bonds_gained_by_the_rest": {"Cl–H": 2, "O–H": 1}, "its_ligands": "It had 1 of its 4 ligands, and took 3 from other atoms.", "atoms_tried": 5, "largest_move_of_the_rest_Å": 2.89}, {"leaves_as": "H₂O(g)", "its_unpaired_electrons_in_r²SCAN+rVV10": 0, "energy_eV": {"r²SCAN+rVV10": 1.27, "RPBE": 0.39, "rev-vdW-DF2": 1.04, "HSE06": 0.95}, "methods_on_the_sign": "they agree", "bonds_cut": {"Zr–O": 2, "O–H": 1}, "net_bonds_gained_by_the_rest": {"Zr–Cl": 1}, "its_ligands": "It had 1 of its 2 ligands, and took 1 from other atoms.", "atoms_tried": 12, "largest_move_of_the_rest_Å": 2.55}]}, "the_modified_layer": {"about": "All in r²SCAN+rVV10, as means over each group. For the surface's own atoms, two numbers are the values before and after the modification. Bonds are judged by distance. A back bond joins two of the starting surface's atoms, other than H and terminal groups, and counts as broken once it's 25% longer or another atom has gone into it. ICOHP (more negative for a stronger covalent bond, and not a bond energy) and the bond order ICOBI come from our DFT code's own, still provisional projection, and compare only between bonds of the same elements. Bader's charges are left out where their basins are in doubt. Löwdin's depend on the projection, and show only trends.", "added_atoms": [{"atoms": "6 Cl, bonded to 1 Zr", "height_over_those_Å": 2.51, "Bader_charge_e": -0.69, "Löwdin_charge_e": -0.42, "Cl–Zr": {"length_Å": 2.534, "range_Å": [2.5, 2.58], "ICOHP_eV": -3.77, "ICOBI": 0.64}}, {"atoms": "2 Cl, bonded to 1 H", "height_over_those_Å": 0.41, "Bader_charge_e": -0.39, "Löwdin_charge_e": -0.19, "Cl–H": {"length_Å": 1.317, "ICOHP_eV": -7.33, "ICOBI": 0.82}}, {"atoms": "6 H, bonded to 1 O", "height_over_those_Å": 0.67, "Bader_charge_e": 0.63, "Löwdin_charge_e": 0.41, "H–O": {"length_Å": 0.977, "ICOHP_eV": -8.99, "ICOBI": 0.73}}, {"atoms": "2 H, bonded to 1 Cl", "height_over_those_Å": -0.41, "Bader_charge_e": 0.36, "Löwdin_charge_e": 0.24, "H–Cl": {"length_Å": 1.317, "ICOHP_eV": -7.33, "ICOBI": 0.82}}], "lowest_and_highest_added_atom_over_the_starting_top_Å": [-0.33, 1.96], "mean_distance_to_the_nearest_like_added_atom_Å": {"H": 3.03, "Cl": 3.5}, "the_surface's_atoms": [{"atoms": "6 O, bonded to 1 H of the added atoms", "rise_Å": 0.52, "Bader_charge_e": [-1.28, -1.29], "change_of_Löwdin_charge_e": 0.05, "back_bonds_an_atom": {"before": 2.5, "kept": 1.5, "broken": 1.0, "new": {"Zr": 0.5}}, "kept_back_bonds": {"to": "Zr", "length_Å": [2.139, 2.275], "ICOHP_eV": [-4.36, -2.93], "ICOBI": [0.599, 0.353]}}, {"atoms": "6 Zr, bonded to 1 Cl of the added atoms", "rise_Å": 0.01, "Bader_charge_e": [2.69, 2.66], "change_of_Löwdin_charge_e": -0.1, "back_bonds_an_atom": {"before": 7.0, "kept": 6.0, "broken": 1.0}, "kept_back_bonds": {"to": "O", "length_Å": [2.177, 2.159], "ICOHP_eV": [-3.93, -4.02], "ICOBI": [0.527, 0.513]}}], "broken_back_bonds_in_the_cell": 6, "held_by_hydrogen_bonds_alone": {"HCl": 2}}, "levels_eV": {"about": "The edges are the highest filled and lowest empty levels on the mesh, from the vacuum over the top face. The whole slab's are often states of its untreated back. They are a thin slab's, which may be surface states, and aren't the bulk's ionisation energy or electron affinity.", "edges": {"r²SCAN+rVV10": {"before": {"whole_slab": [-6.5, -2.13]}, "after": {"whole_slab": [-7.78, -3.87]}}, "HSE06": {"before": {"whole_slab": [-7.2, -1.72]}, "after": {"whole_slab": [-8.38, -3.52]}}}, "rise_of_the_vacuum_level_over_the_held_atoms'_potential": {"r²SCAN+rVV10": 1.67, "RPBE": 1.65, "rev-vdW-DF2": 1.54, "HSE06": 1.73}}, "other_structures": {"others_that_r²SCAN+rVV10_relaxed_to_within_0.01_to_0.2_eV_a_cell": 6, "some_with_other_sites_or_bonds (which needn't be the next lowest)": [{"r²SCAN+rVV10_energy_above_this_one_eV_a_cell": 1.88, "added_atoms": "8 Cl bonded to 1 Zr; 8 H bonded to 1 O. Broken bonds of the surface's own: 0. New ones: 2."}]}, "structure": {"about": "Relaxed in r²SCAN+rVV10, in Cartesian Å, and without its 81 deepest atoms.", "cell": [[11.97, 0.0, 0.0], [-4.981, 11.115, 0.0], [0.0, 0.0, 30.0]], "added": ["Cl 1.07 1.35 14.39", "Cl 7.25 4.85 14.35", "H 2.18 0.78 13.97", "H 8.37 4.30 13.94", "Cl 4.08 0.10 13.33", "Cl -1.64 3.74 13.32", "Cl 4.75 7.50 13.28", "H 4.54 2.31 13.11", "H -1.33 6.11 13.09", "H 5.12 9.73 13.08", "Cl 1.82 5.57 12.85", "Cl -3.81 9.17 12.84", "Cl 7.48 1.59 12.82", "H 4.04 5.26 12.12", "H -1.57 8.94 12.11", "H 9.69 1.53 12.10"], "others": ["H 5.63 3.43 13.14", "H 6.36 10.66 13.07", "H 0.07 6.73 12.98", "O 4.78 3.19 12.74", "O -0.86 6.89 12.73", "O 5.45 10.59 12.73", "H 0.71 2.61 12.54", "H 7.03 6.38 12.53", "H 1.58 10.48 12.41", "O 1.19 10.08 11.62", "O 0.53 2.72 11.59", "O 6.87 6.42 11.58", "O 4.11 5.31 11.15", "O -1.52 9.02 11.14", "O 9.77 1.62 11.13", "O 3.27 1.73 11.03", "O -2.38 5.43 11.02", "O 3.94 9.15 11.01", "Zr 5.08 7.35 10.79", "Zr -0.57 11.05 10.78", "Zr -1.24 3.64 10.77", "O 6.56 3.82 10.49", "O 0.24 0.13 10.47", "Zr 4.53 3.24 10.44", "O 0.90 7.54 10.44", "Zr 5.20 10.65 10.43", "Zr -1.12 6.95 10.42", "Zr -3.67 9.43 10.36", "O 0.02 5.16 10.36", "O 5.67 1.45 10.35", "Zr 1.98 5.73 10.35", "O 6.34 8.87 10.34", "Zr 7.63 2.02 10.34", "Zr 1.47 1.71 10.03", "Zr 2.14 9.12 10.03", "Zr 7.79 5.41 10.03", "O 2.52 3.81 9.69", "O -3.13 7.51 9.68", "O 8.16 0.10 9.68", "O 3.27 7.21 9.53", "O -2.38 10.92 9.53", "O 8.92 3.51 9.52", "O 6.03 6.32 9.21", "O 0.38 10.04 9.20", "O -0.28 2.64 9.20"]}, "second_search": {"method": "A random sample of series was searched again, twice as hard and from another seed, with the same DFT. The rest of this record is the first search's.", "lowest_structure_in_r²SCAN+rVV10": "Back bonds broken in the cell: 3 (3 of them to the starting surface's bridging OH, NHₓ or F). Added atoms that lie beneath a neighbour, other than H on N, O or a halogen: 0. Still whole: 1 of the 8 HCl. New bonds among the surface's own atoms: 1 Zr–O. Formed, and still on the surface: 4 H₂O (4 bonded to an atom of the surface).", "mean_energy_of HCl(g) → HCl(surface, split or whole), eV": {"r²SCAN+rVV10": -1.33, "RPBE": -0.56, "rev-vdW-DF2": -1.16}, "rise_of_the_vacuum_level_eV": {"r²SCAN+rVV10": 1.9, "RPBE": 1.88, "rev-vdW-DF2": 1.76}}, "run_times": ["r²SCAN+rVV10 relaxation of the starting surface in our DFT code, with other functionals' single points (126 atoms): 609 s on 16 vCPUs (AMD EPYC).", "r²SCAN+rVV10 relaxations of a gas in our DFT code, with other functionals' single points, 3 runs (2 to 5 atoms): 182 to 800 s each on 8 vCPUs (AMD EPYC).", "relaxations with the treatment undone, on the learned potential PET-MAD-S (1.6): 94 s on 16 vCPUs (AMD EPYC).", "HSE06 single points in our DFT code, from r²SCAN+rVV10's states, 2 runs (126 to 142 atoms): 54 to 139 s each on one H200.", "basin hopping on the learned potentials PET-MAD-XS and PET-MAD-S (1.6), 4 runs (142 atoms): 3,363 to 6,998 s each on 16 vCPUs (AMD EPYC, Intel Xeon).", "random changes to structures, with no calculation, 3 runs: 9 to 11 s each on 4 vCPUs (AMD EPYC).", "relaxations with a learned potential, and not DFT, 6 runs (142 atoms): 2 to 44 s each on one shared H100.", "r²SCAN+rVV10 relaxations of a coverage's candidates in our DFT code, with other functionals' single points, 2 runs (142 atoms): 2,499 to 2,802 s each on 16 vCPUs (AMD EPYC).", "r²SCAN+rVV10 relaxations of the surfaces that products leave behind, in our DFT code, with other functionals' single points (139 atoms): 1,625 s on 16 vCPUs (AMD EPYC)."]}